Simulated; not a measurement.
{"formula": "NaPu2F9", "space_group": "Cc", "property": "Bader charges", "method": {"name": "r²SCAN+U (U = 1 eV on Pu), with Bader's analysis of the density", "program": "our DFT code", "known_error": "In our tests on over 100 crystals, our DFT code's and VASP's mean charges of an element differed by 0.01 e in the median, and by about 0.3 e at most, in perchlorates, where our DFT code's match a calculation with all the electrons."}, "notes": ["A Bader charge is not an oxidation state: in a salt it's usually smaller, and in an alloy it also counts how the atoms share the space.", "Our own script averages the atoms' charges, and gives any maximum of the density on a bond between two like atoms of a non-metal or metalloid to those atoms.", "The values leave out spin–orbit coupling.", "The remaining notes are on the crystal's structure and ground state.", "r²SCAN+U can choose the wrong magnetic order, or give one to a crystal that really has none."], "caution": "The crystal's structure or ground state is in some doubt; see the notes after the results.", "values": {"mean_charges_e": {"Na": 0.93, "Pu": 2.85, "F": -0.74}, "mean_basin_volumes_Å3": {"Na": 9.1, "Pu": 14.2, "F": 13.7}}, "structure": {"cell": {"a": 11.447, "b": 6.833, "c": 8.639, "beta": 102.39}, "sites": [["Na", "4a", 0, 0.1025, 0], ["Pu", "4a", 0.1798, 0.4094, 0.4182], ["Pu", "4a", 0.2788, 0.0909, 0.7825], ["F", "4a", 0.119, 0.1158, 0.2793], ["F", "4a", 0.123, 0.1688, 0.5746], ["F", "4a", 0.1291, 0.2669, 0.8678], ["F", "4a", 0.1516, 0.454, 0.1482], ["F", "4a", 0.3018, 0.048, 0.0508], ["F", "4a", 0.3297, 0.2292, 0.3395], ["F", "4a", 0.3366, 0.3278, 0.6222], ["F", "4a", 0.3374, 0.3885, 0.9128], ["F", "4a", 0.4791, 0.0757, 0.8508]], "relaxed_in": "r²SCAN+U (U = 1 eV on Pu)", "starting_structure": "a guess, made by putting other elements into another crystal's structure, and relaxing or resizing it with learned potentials"}, "ground_state": {"method": "r²SCAN+U", "program": "our DFT code", "energy_above_hull_meV_per_atom": 0, "magnetic_order": "ferromagnetic", "kind_of_order_is_decided_in_this_method": false}, "notes_on_the_results": {"notes": ["The basins leave out 3% of the cell, where the density is under 0.001 electrons per bohr³.", "The remaining notes are on the crystal's structure and ground state.", "The ground state's moments on plutonium are the spins alone, without the orbital moments that spin–orbit coupling brings. The real moments on plutonium, and their order, may be quite different, or they may vanish.", "The magnetic order is undecided, since the lowest states are too close to rank with confidence.", "The gap depends on the order: in r²SCAN+U and on the same k-points, another state, with opposed spins and no net moment, has a gap that is 0.07 eV wider."]}, "run_times": {"this_property": ["Our DFT code, r²SCAN+U single point with Bader charges (24 atoms, 144 k-points, spin-polarised): 2.5 min on 16 vCPUs (Intel Xeon)."]}}